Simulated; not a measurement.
{"formula": "Zn5Te4S", "space_group": "Imm2", "property": "doping limits", "method": {"name": "r²SCAN+rVV10 supercells of the charged native defects, at one k-point, corrected for their size, and set against HSE06's band edges", "program": "VASP 6.6.1, with our DFT code for the band edges and the permittivity, and pydefect 0.10.1 for the correction", "known_error": "Where two crystals' limits differed by 0.75 eV or more, the one with the lower value had reached the higher measured carrier density in 26 of 26 p-type pairs, mostly against three oxides, and 36 of 47 n-type ones, and in wide gaps the limits can be too hopeful by 0.7 eV or more."}, "notes": ["The limits are from vacancies of Zn, Te and S; interstitial Zn, Te and S; the antisites S on Zn, Te on Zn, Zn on S and Zn on Te. Net charges are in brackets, with any spin. With its electrons paired, each is taken at its usual charges, or, if it has none, at growing charges of both signs, up to one that is too great for it, and beyond 4 only as far as its ions' full charges lead. Unpaired electrons are tried where one of those states has a level for them. A listed state needn't be the defect's stable one anywhere in the gap, and at a high charge may include carriers that the host traps beside it. The supercell has 50 atoms, and its images lie 10.3 Å apart. There, at one mean-value k-point, away from Γ, VASP relaxed 71 defect structures with PBEsol, and then, with r²SCAN+rVV10, each defect's best at each charge that it held. A relaxation stops, often at its first step in the second functional, once it is predicted to gain under 4 meV more in the first or 8 meV in the second, and that gain is counted. One that runs out of steps may have up to 50 meV left. The size correction (after Kumagai and Oba) uses a static permittivity of 10.1 to 10.5 by axis.", "A limit is the Fermi level at which the first of these native defects costs nothing, and says nothing of whether a dopant dissolves or is shallow.", "The remaining notes are on the crystal's structure and ground state.", "The gap in r²SCAN+rVV10 is typically 20 to 30% too narrow, by our tests.", "With spin–orbit coupling a gap in r²SCAN+rVV10 is usually too narrow, so it needn't be nearer the real one than the gap without."], "caution": "Some of these results are doubtful; see the notes after them.", "values": {"host_band_gap_eV": 1.97, "p_type_limit_above_valence_band_eV": -0.75, "n_type_limit_below_conduction_band_eV": 0.34, "growth_for_these_limits": "the best for each doping"}, "structure": {"cell": {"a": 4.204, "b": 21.059, "c": 5.909}, "sites": [["Zn", "2a", 0, 0, 0], ["Zn", "4d", 0, 0.2007, 0.0522], ["Zn", "4d", 0, 0.4113, 0.0535], ["Te", "4d", 0, 0.0953, 0.2894], ["Te", "4d", 0, 0.3048, 0.2916], ["S", "2b", 0, 0.5, 0.2928]], "relaxed_in": "r²SCAN+rVV10", "starting_structure": "a calculated one, made by putting other elements into a structure from the Materials Project or the Crystallography Open Database and relaxing it with the learned potential PET-OMat"}, "ground_state": {"method": "r²SCAN+rVV10", "program": "our DFT code", "energy_above_hull_meV_per_atom": 30, "magnetic_order": "none"}, "notes_on_the_results": {"notes": ["Aligned by the mean electrostatic potential, HSE06's valence-band top lies 0.25 eV below r²SCAN+rVV10's, and its conduction-band bottom 0.25 eV above r²SCAN+rVV10's, whose gap is 1.46 eV with the supercell's settings. These values leave out spin–orbit coupling, which narrows the ground state's gap by 0.16 eV. The chemical potentials are bounded by the crystal's competing phases, calculated in our DFT code with r²SCAN+rVV10 at 0 K. Any lower form of its own formula is ignored. These energies put the crystal 30 meV per atom above its competing phases of other formulas, which is within the functional's error, so it is taken as level with them, which narrows the chemical potentials' range or fixes them.", "p-type limit: −0.75 eV, counted from the valence-band top into the gap, and so inside the band. Only with the Fermi level there would interstitial Zn (2+) and Te on Zn (2+) cost nothing. This is with chemical potentials, counted from the elements at 0 K, of −1.03 eV for Zn, −0.04 eV for Te and −0.92 eV for S, in equilibrium with solid ZnS from the Materials Project and solid ZnTe from the Materials Project.", "In that growth, with the Fermi level at the valence-band top, the formation energies, in the order in which the donors would pin it, are 1.49 eV for interstitial Zn (2+), 1.49 eV for Te on Zn (2+), 1.53 eV for the S vacancy (2+), 1.95 eV for the Te vacancy (2+), 1.32 eV for Te on Zn (+, spin 1/2), 2.87 eV for S on Zn (2+), 2.97 eV for Zn on S (2+), 3.26 eV for Zn on Te (2+), 2.66 eV for S on Zn (+, spin 1/2), 2.70 eV for interstitial Zn (+, spin 1/2), 3.40 eV for Zn on S (+, spin 1/2) and 3.92 eV for Zn on Te (+, spin 1/2). Where a defect costs more at a greater charge, by these energies it never takes that charge with the Fermi level in the gap. Interstitial Zn (2+) has 1 S at 2.38 Å and 3 Te at 2.63 to 2.68 Å.", "n-type limit: 0.34 eV, counted from the conduction-band bottom into the gap. With the Fermi level there, the Zn vacancy (2−) costs nothing. This is with chemical potentials, counted from the elements at 0 K, of 0.00 eV for Zn, −1.07 eV for Te and −1.95 eV for S, in equilibrium with elemental Zn, solid ZnS from the Materials Project and solid ZnTe from the Materials Project.", "In that growth, with the Fermi level at the conduction-band bottom, the formation energies, in the order in which the acceptors would pin it, are −0.67 eV for the Zn vacancy (2−), 0.43 eV for the S vacancy (2−), 1.10 eV for the S vacancy (3−, spin 1/2), 0.86 eV for the Te vacancy (2−), 1.52 eV for the Te vacancy (3−, spin 1/2), 1.25 eV for Zn on S (2−), 2.18 eV for Zn on S (3−, spin 1/2), 2.97 eV for Zn on S (4−), 1.58 eV for Zn on Te (2−), 2.61 eV for Zn on Te (3−, spin 1/2), 3.93 eV for Zn on Te (4−), 1.17 eV for the S vacancy (−, spin 1/2), 2.36 eV for interstitial S (2−), 3.07 eV for interstitial Te (2−), 1.61 eV for Zn on S (−, spin 1/2), 1.79 eV for the Te vacancy (−, spin 1/2), 1.81 eV for Zn on Te (−, spin 1/2), 3.07 eV for interstitial S (−, spin 1/2) and 3.46 eV for interstitial Te (−, spin 1/2). Where a defect costs more at a greater charge, by these energies it never takes that charge with the Fermi level in the gap. Around the Zn vacancy (2−), its 2 nearest S (at first 2.43 Å away) move about 0.15 Å outwards, and its 2 nearest Te (at first 2.64 Å away) move about 0.2 Å inwards.", "S on Zn (4+), S on Zn (3+), Te on Zn (4+), Te on Zn (3+), Zn on S (4+), Zn on S (3+), Zn on Te (4+) and Zn on Te (3+) are left out, since each doesn't hold that charge here, and takes electrons from the valence band or from distant atoms. Whether a defect holds a charge was tested only in PBEsol or r²SCAN, so a state that is left out might be held with the Fermi level between r²SCAN's band edge and HSE06's. The p-type limit lies beyond r²SCAN's own band edge, so such a state could pin the Fermi level sooner. A hole or an electron in a wide orbital that is made of a band's own states is taken to move with that band's edge from r²SCAN to HSE06. The formation energies above include that change, which is 0.50 eV for Zn on Te (4−) and 0.25 eV for Zn on Te (3−, spin 1/2). Far inside a band, a charge state that wasn't calculated can form first. So may one that the defect doesn't hold at the band's edge. Such a limit can therefore be too hopeful, by up to about 1 eV."]}, "run_times": {"this_property": ["Our DFT code, r²SCAN single point, 2 runs (10 atoms): 11 s (40 k-points) and 23 s (200 k-points) on 4 vCPUs (AMD EPYC).", "Our DFT code, r²SCAN single point with band energies, 3 runs (10 atoms): from 10 s (40 k-points, bands at 8 k-points) to 23 s (40 k-points, bands at 60 k-points) on 4 vCPUs, summing to 46 s.", "Our DFT code, HSE06 single point with band energies (10 atoms, 48 k-points, bands at 1 k-point): 91 s on 16 vCPUs (AMD EPYC).", "Our DFT code, r²SCAN DFPT Γ-point phonons, permittivity and Born charges with their ground state (10 atoms, 64 k-points, 432-point k-mesh for the density and further k-points of its own for the field's response): 7.2 min on 4 vCPUs (Intel Xeon Platinum 8488C).", "pydefect, finite-size charge corrections, 102 runs: 2 to 4 s each on 4 vCPUs, summing to 3.7 min.", "Its runs, timed or not, include those on the perfect crystal, and any on an element, but not those behind its hull of competing phases."]}}